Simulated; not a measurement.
{"formula": "Y3Fe2Si4", "space_group": "C2/m", "property": "plasma frequency and Fermi velocity", "method": {"name": "r²SCAN", "program": "The DFT code and BoltzTraP2 26.3.1", "known_error": "In our tests on 28 metals, its plasma frequencies missed the measured ones by 13% in the median and were mostly too high, most of all in the magnets Fe and FeSn, at 1.7 and 2.6 times the measured."}, "notes": ["BoltzTraP2 interpolated the bands from 2578 irreducible k-points. The sums over the Fermi surface are at 300 K, without spin–orbit coupling, averaged over magnetic domains. The plasma frequency is Drude's, unscreened. All electrons are taken to have one mean free path λ, which isn't calculated. Correlations that make electrons heavier are left out.", "These are the figures of the magnetic order that is given, and can change much with that order.", "The remaining notes are on the crystal's structure and ground state.", "r²SCAN puts the magnetic metals Cr, Fe and Co too low in energy beside many of their compounds, so one that has been made can seem unstable, most of all where that element is among its competing phases.", "r²SCAN can give a metal moments that are too large, or that the real one lacks, and can choose the wrong order."], "caution": "The crystal's structure or ground state is in some doubt; see the notes after the results.", "values": {"plasma_frequency_eV": 1.62, "rms_fermi_velocity_1e5_m_per_s": 2.32, "resistivity_times_mean_free_path_1e-16_ohm_m2": 48.4, "lowest_plasma_frequency_eV": 1.23, "highest_plasma_frequency_eV": 1.98, "resistivity_times_mean_free_path_along_best_axis_1e-16_ohm_m2": 35.5, "resistivity_times_mean_free_path_along_worst_axis_1e-16_ohm_m2": 74.4}, "structure": {"cell": {"a": 10.547, "b": 4.089, "c": 7.991, "beta": 107.6}, "sites": [["Y", "2a", 0, 0, 0], ["Y", "4i", 0.3783, 0, 0.3079], ["Fe", "4i", 0.3159, 0, 0.6491], ["Si", "4i", 0.1055, 0, 0.4095], ["Si", "4i", 0.2809, 0, 0.9252]], "relaxed_in": "r²SCAN", "starting_structure": "a calculated one from the Alexandria database"}, "ground_state": {"method": "r²SCAN", "program": "dft", "energy_above_hull_meV_per_atom": 66, "magnetic_order": "antiferromagnetic"}, "notes_on_the_results": {"notes": ["The plasma frequency is 1.98 eV along b, 1.55 at 7° from a and 1.23 at 7° from the normal to the ab plane, with a root mean square of 1.62. On their own k-mesh, these sums have 0.34 states per eV and atom at the Fermi level.", "The resistivity times λ is 35.5 × 10⁻¹⁶ Ω m² along b, 49.3 at 13° from a and 74.4 at 13° from the normal to the ab plane, with a harmonic mean of 48.4.", "The remaining notes are on the crystal's structure and ground state.", "In its magnetic order, a distortion shifts atoms by up to 0.03 Å, which is averaged out in the structure that is given."]}, "run_times": {"this_property": ["r²SCAN single point with band energies, 12 runs (18 atoms, 315 k-points, spin-polarised): from 60 s (bands at 122 k-points) to 2.1 min (bands at 320 k-points) on 16 vCPUs (AMD EPYC), summing to 22 min.", "BoltzTraP2, band interpolation and Boltzmann transport, 4 runs (18 atoms, 14 bands): from 4 s (122 irreducible k-points) to 49 s (2,578 irreducible k-points) on 4 vCPUs (AMD EPYC), summing to 68 s.", "Together these used 6.1 vCPU-hours."]}}